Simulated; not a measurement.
{"formula": "Mn3Pd2Au", "space_group": "P4/mmm", "property": "Bader charges", "method": {"name": "r²SCAN, with Bader's analysis of the density", "program": "our DFT code", "known_error": "In our tests on over 100 crystals, our DFT code's and VASP's mean charges of an element differed by 0.01 e in the median, and by about 0.3 e at most, in perchlorates, where our DFT code's match a calculation with all the electrons."}, "notes": ["A Bader charge is not an oxidation state: in a salt it's usually smaller, and in an alloy it also counts how the atoms share the space.", "Our own script averages the atoms' charges, and gives any maximum of the density on a bond between two like atoms of a non-metal or metalloid to those atoms.", "Electrons between the atoms, as in an electride, count as an atom's unless the density has a maximum there.", "The values leave out spin–orbit coupling.", "The remaining notes are on the crystal's structure and ground state.", "r²SCAN can give a metal moments that are too large, or that the real one lacks, and can choose the wrong order.", "r²SCAN's large moments on Mn made several metals' volumes over 5% too large in our tests."], "caution": "The crystal's structure or ground state is in some doubt; see the notes after the results.", "values": {"mean_charges_e": {"Mn": 0.81, "Pd": -0.8, "Au": -0.82}, "mean_basin_volumes_Å3": {"Mn": 11.6, "Pd": 18.2, "Au": 20.4}}, "structure": {"cell": {"a": 2.871, "c": 11.116}, "sites": [["Mn", "1a", 0, 0, 0], ["Mn", "2g", 0, 0, 0.3233], ["Pd", "2h", 0.5, 0.5, 0.1614], ["Au", "1d", 0.5, 0.5, 0.5]], "relaxed_in": "r²SCAN", "starting_structure": "a calculated one from the Alexandria database"}, "ground_state": {"method": "r²SCAN", "program": "our DFT code", "energy_above_hull_meV_per_atom": 22, "magnetic_order": "antiferromagnetic"}, "notes_on_the_results": {"notes": ["The remaining notes are on the crystal's structure and ground state.", "The crystal's relaxation moved far from the starting structure."]}, "run_times": {"this_property": ["Our DFT code, r²SCAN single point with Bader charges (12 atoms, 512 k-points, spin-polarised): 29 s on 16 vCPUs (Intel Xeon)."]}}